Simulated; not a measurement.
{"step": "SiI* + H* → HI* + Si*", "face": "Mo₃Si(110)", "about": "Part of a network of reactions for the thermal atomic layer deposition of Mo3Si on itself. The slab was cut from the crystal at rev-vdW-DF2's lattice (a = 4.891 Å), and is 6.7 Å thick, with its lowest 44% of atoms held and Si outermost. In rev-vdW-DF2 it had the lowest surface energy of 15 endings of 5 low-index faces that aren't polar, each in its smallest cell, at chemical potentials midway between those of the film's equilibria with its two neighbouring solids. In rev-vdW-DF2's tests of this slab with Cl, CO and an adatom, a finer k-mesh than the energies' moved an energy of adsorption by up to 0.008 eV (0.5%), a wider cell (where the site was the same) by 0.005 eV (0.3%), and more held layers by 0.05 eV (3.1%), where the percentages are of those energies' mean size.", "method": "Plane-wave PAW DFT in our DFT code. rev-vdW-DF2 made the structures and vibrations, from starts that learned potentials proposed, and r²SCAN+rVV10, optB88-vdW and RPBE are single points on those structures. optB88-vdW is close kin to rev-vdW-DF2, so their agreement shows little, and RPBE has no dispersion, so it binds large fragments too weakly. A star marks what is adsorbed. Each fragment is alone in its cell on a clean face, where a film that grows is crowded and rough. Energies are electronic, with no zero-point energy unless they say so. The slab is Mo48Si24, with its lowest 32 atoms held, in a cell of 1.35 nm² by 22.5 Å, with a dipole correction. Its k-mesh is 2×2 shifted for structures and 3×3 shifted for energies, which are extrapolated from a Gaussian smearing of 0.2 eV. Each energy had a search for lower electronic states. rev-vdW-DF2's also tested for a magnet, and the other methods have spin only where it found one. Wavenumbers are with the slab held still, so by the reduced mass the stretch of a bond to one of its atoms is too low, by up to about half where that atom is much the lighter. Reactants and products are each at their lowest found, and apart, from runs that aren't among those timed here. Atoms count as bonded within 1.22 times the sum of their covalent radii plus 0.1 Å, and hollows of different stacking aren't told apart.", "search": "The learned potential PET-MAD began 36 scans and 80 guesses with the bonds half made, and refined the lowest, which it also tried at 24 other places. Another learned potential climbed from 32 copies of the lowest tops. DFT tried 1 of the lowest paths, and a lower one may exist. Moves between sites and conformers are taken to be faster than the step. One calculator jumped between all these structures, which is the likely cause of any warning on its trajectory's energy.", "known_errors": ["Against 15 barriers of small molecules on Ru, Rh, Ir and NiAl, derived from measurements (three are those of functionals that match molecular beams, one of them RPBE), the mean absolute error was 0.41 eV (46% of the mean size) in rev-vdW-DF2, 0.50 (55%) in r²SCAN+rVV10, 0.35 (39%) in optB88-vdW and 0.16 (18%) in RPBE. On average rev-vdW-DF2 put the 7 from the gas 0.56 eV (77%) too low, the 5 splittings on the surface 0.29 eV (31%) too low and the 3 recombinations 0.28 eV (22%) too high. In rev-vdW-DF2, 29 differences between them of over 0.2 eV (0.87 on average) were 58% off, and 86% had the right sign. So rev-vdW-DF2 missed our pass mark (0.2 eV and 25%, with differences under 50% off and 85% right in sign). RPBE met it. Trends between faces are barely tested. No measured case had a halogen, a precursor or a large ligand, or was on Mo or a silicide.", "A random 162 steps were searched again on PET-MAD alone, about three times as hard and from another seed. In rev-vdW-DF2 its top was over 0.1 eV lower (about 14% of a typical barrier) in 24, and that much higher in 11. Only 10 of the lower ones were converged saddles that lead to the products, and those were at most 0.5 eV lower.", "As a test of the program alone, VASP made r²SCAN+rVV10 single points on the same structures for 1099 steps of smaller fragments without spin. Its barriers differed from our DFT code's by a mean 0.004 eV (0.6% of their mean size), and by at most 0.03."], "outcome": "On the lowest proposed path DFT couldn't converge this step's saddle, so the barrier is only an estimate, which may be too high or too low. The top is no stationary point: DFT relaxed it with its reacting coordinates held where PET-MAD's path was highest, and with springs on any other bond within the adsorbate that was about to part. ", "reaction_energy_eV": {"rev-vdW-DF2": 0.57, "r²SCAN+rVV10": 0.69, "optB88-vdW": 0.6, "RPBE": 0.78, "range": "0.21 eV, 32% of their mean size (0.12 eV without RPBE)", "signs": "agree"}, "in_rev-vdW-DF2": {"apart": {"SiI*": "Si to 2 Mo and 2 Si", "H*": "H to 3 Mo", "HI*": "I to 1 Mo", "Si*": "Si to 3 Mo and 1 Si"}, "at_the_top": {"bonds_to_the_slab_Å": {"Si1–Si(s)": [2.36], "Si1–Mo(s)": [2.47, 3.09], "I2–Mo(s)": [2.92]}, "own_bonds_Å": {"Si1–I2": 2.85, "I2–H3": 1.8}, "bader_charge_e": -0.07, "bader_charges_e": {"Si1": 0.04, "I2": 0.02, "H3": -0.14}, "work_function_eV": {"clean": 4.7, "with_it": 4.62}, "d_band_centre_of_the_bonded_atoms_when_clean_eV": -0.28, "largest_move_of_a_slab_atom_Å": 0.14, "wavenumbers_cm-1": "460i 40 47 102 116 218 320 409 1218", "structure_Å": "Si1 0.00 0.00 1.63; I2 -1.00 2.56 2.39; H3 -1.97 4.06 2.17; Mo(s) -0.37 -1.11 -0.55; Mo(s) -1.17 1.95 -0.46; Si(s) 1.29 1.13 0.01"}}, "run_times": ["a search for a fragment's poses with the learned potential PET-MAD (74 atoms): 175 s on 16 vCPUs (AMD EPYC).", "a search for a step's saddles with the learned potential PET-MAD (75 atoms): 4,980 s on 16 vCPUs (AMD EPYC).", "rev-vdW-DF2 search for a saddle and its ends in our DFT code, with the learned potential PET-MAD choosing the steps, 2 runs (75 atoms): 523 to 3,823 s each on 16 vCPUs (AMD EPYC).", "rev-vdW-DF2 relaxation of a slab in our DFT code (72 atoms): 31 s on 16 vCPUs (AMD EPYC).", "rev-vdW-DF2 single point on a slab in our DFT code, with a search for lower electronic states, 3 runs (72 to 75 atoms): 19 to 675 s each on 16 vCPUs (AMD EPYC).", "r²SCAN+rVV10 single point on a slab in our DFT code, with a search for lower electronic states, 2 runs (72 to 75 atoms): 95 to 216 s each on 16 vCPUs (AMD EPYC).", "optB88-vdW single point on a slab in our DFT code, with a search for lower electronic states, 2 runs (72 to 75 atoms): 30 to 70 s each on 16 vCPUs (AMD EPYC).", "RPBE single point on a slab in our DFT code, with a search for lower electronic states, 2 runs (72 to 75 atoms): 39 to 50 s each on 16 vCPUs (AMD EPYC, Intel Xeon).", "searches for saddles and their ends with a learned potential, and not DFT (75 atoms): 20 s on one shared H100.", "rev-vdW-DF2 force constants of an adsorbate by finite differences in our DFT code (75 atoms): 271 s on 16 vCPUs (AMD EPYC)."]}